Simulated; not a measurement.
{"formula": "La2AuInSe5", "space_group": "Cmc2_1", "property": "refractive index and optical absorption", "method": {"name": "r²SCAN+rVV10 by independent particles, moved to HSE06's gap, without excitons, local fields, phonons or spin–orbit coupling", "program": "dft", "known_error": "In our tests on 54 crystals with direct gaps over 1.2 eV, it missed the refractive index measured below the gap by 3% on average, while Abbe numbers were about a quarter too high, and absorption near the edge was often only half the measured."}, "notes": ["If p, d or f levels of Au form a band edge, spin–orbit coupling mixes them, which can brighten a weak or forbidden transition, though not one that parity forbids, and can shrink the spread between polarisations. r²SCAN+rVV10 misplaces the f levels of La, so the transitions from or to them are unreliable.", "The onsets share the error of HSE06's gap. In our tests on 150 semiconductors to which it gave 1 to 4 eV, HSE06 missed the measured gap by 0.3 eV on average, and was up to about 1 eV too narrow in ionic ones.", "The remaining notes are on the crystal's structure and ground state.", "The gap in r²SCAN+rVV10 is typically 20 to 30% too narrow, by our tests."], "caution": "Some of these results are doubtful; see the notes after them.", "structure": {"cell": {"a": 4.25, "b": 18.264, "c": 12.067}, "sites": [["La", "4a", 0, 0.1193, 0], ["La", "4a", 0, 0.1191, 0.3812], ["Au", "4a", 0, 0.2515, 0.5942], ["In", "4a", 0, 0.4105, 0.2094], ["Se", "4a", 0, 0.035, 0.614], ["Se", "4a", 0, 0.3034, 0.3505], ["Se", "4a", 0, 0.3116, 0.0287], ["Se", "4a", 0, 0.3705, 0.692], ["Se", "4a", 0, 0.4926, 0.3982]], "relaxed_in": "r²SCAN+rVV10", "starting_structure": "a calculated one from the Alexandria database"}, "values": {"refractive_index_at_long_wavelengths": 2.99, "electronic_permittivity": 8.95, "refractive_index_at_589_nm": 3.55, "refractive_index_at_589_nm_by_polarisation": {"along a": 3.69, "along b": 3.42, "along c": 3.54}, "birefringence_at_long_wavelengths": 0.046, "birefringence_at_589_nm": 0.271, "abbe_number": null, "onset_of_direct_absorption_at_1_per_μm_eV": 1.87, "onset_above_band_gap_eV": 0.34, "onset_of_direct_absorption_at_10_per_μm_eV": 2.41, "direct_absorption_at_589_nm_per_μm": 2.1, "efficiency_of_an_ideal_solar_cell_0.5_μm_thick_by_direct_absorption_percent": 23.0}, "ground_state": {"method": "r²SCAN+rVV10", "program": "dft", "energy_above_hull_meV_per_atom": 73, "magnetic_order": "none"}, "notes_on_the_results": {"notes": ["Every transition is moved up by 0.40 eV, which makes the least direct gap 1.53 eV, as in HSE06. That is also its band gap.", "The transition across r²SCAN+rVV10's least direct gap, at Γ, is weak: its Kane energy 2|p|²/m is 0.18 eV, as a mean over polarisations (0.53 along a, 0.00 along b and 0.00 along c). The first transition at that point whose mean Kane energy is 1 eV or more lies 0.61 eV higher.", "Direct absorption that is under 1 per μm, but can still matter in a thick piece, begins at the least direct gap of 1.53 eV.", "Some polarisation reaches 1 per μm at 1.62 eV, and at 2.07 eV all of them do, a spread of 0.45 eV. By axis, it is first reached at 2.02 eV along a, 1.62 eV along b and 2.07 eV along c.", "Up to 9 eV, the mean ε₂, smoothed by 0.1 eV, has a peak of 11 at 4.1 eV.", "Light of 589 nm lies above the direct gap, so the index there is the real part of a complex one, which we haven't tested and which can change fast with the wavelength. The mean index rises by 0.3243 from 656 to 486 nm, for an Abbe number of 7.9, which doesn't count, since the crystal absorbs at or near those wavelengths.", "Sunlight (AM1.5G) offers 27.9 mA/cm² above the band gap of 1.53 eV, of which a film 500 nm thick on a mirror, with no reflection at its front, absorbs 20.4. With only the radiative loss of a perfect absorber with that gap, a film's efficiency would be 23.0%.", "Spin–orbit coupling, which is left out, narrows the least direct gap by 0.08 eV, and may move the onsets by as much."]}, "run_times": {"this_property": ["HSE06 single point with band energies (18 atoms, 60 k-points, bands at 2 k-points): 68 s on 32 vCPUs (AMD EPYC).", "r²SCAN+rVV10 single point with independent-particle optics (18 atoms, 40 k-points, 20-point k-mesh for the optics, 267 bands, k·p interpolation between the k-points): 2.9 min on 4 vCPUs (AMD EPYC).", "r²SCAN+rVV10 single point with independent-particle optics (18 atoms, 40 k-points, 1 k-point for the optics, 76 empty bands): 91 s on 4 vCPUs (AMD EPYC).", "Together these used 54 vCPU-minutes."]}}